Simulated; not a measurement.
{"formula": "Mg3CdTe4", "space_group": "P-43m", "property": "a dopant's or impurity's charge states, levels and formation energy", "of": {"defect": "La on Mg's site"}, "series": ["Guests on Mg's site in Mg3CdTe4 (P-43m)", "La on Mg's site in different crystals"], "results": {"r²SCAN+rVV10": {"method": {"name": "r²SCAN+rVV10 supercell at one k-point, searched from several starting structures in PBEsol, corrected for its size, and set against HSE06's band edges, with the energies of the states that are stable or nearly so from a larger supercell of 96 atoms", "program": "VASP 6.6.1 for the supercells and the alignment of the band edges, and our DFT code for the host's permittivities, gap in HSE06 and competing phases, with our own scripts for the search, the relaxations and the size correction", "known_error": "As it's run here, 16 levels of single donors were 0.12 eV from measured ones on average, or 39% of their mean depth. It gave no value for 4 more, which may be the harder ones. The tests of the method as it's run here weren't blind: the calculation, and our rules for which values count, were refined after results on those cases had been seen, though nothing was fitted to them. With earlier builds and no larger supercell, a blind test missed our pass mark on 20 donors, whose depths were 0.15 eV from measured ones on average (75% of the mean depth). Formation energies were checked only for 8 interstitial 3d metals in Si, and were 0.43 eV (16%) from measured ones on average, and mostly too low.", "formation_energies": "They are VASP's, all shifted by under 0.01 eV, which is our DFT code's difference from it on single points at a charge of +1, each with its own elements. That is because VASP's PAW files here are lighter."}, "values": {"host_band_gap_in_HSE06_eV": 2.75, "stable_charges": [1, 0], "further_charges_may_be_stable": true, "transition_levels": [{"charges": "+1/0", "above_valence_band_eV": null, "below_conduction_band_eV": null}], "formation_energy_with_fermi_level_at_valence_band_top_eV": {"+1": 0.03, "0": null}, "formation_energy_with_fermi_level_in_mid_gap_eV": 1.4, "growth_for_these_energies": {"favours_the_defect": "most", "chemical_potentials_from_elements_at_0_K_eV": {"La": -3.14, "Mg": -1.02}, "in_equilibrium_with": ["elemental Cd", "solid CdTe from the Materials Project", "solid MgTe from the Materials Project", "solid La₂Te₃ (structure by analogy)"]}, "unpaired_electrons": {"+1": 0, "0": 1}}, "bader_charges": {"method": "Bader's partition of r²SCAN+rVV10's density in our DFT code, on VASP's structures and spins, in units of e. They are usually much smaller than formal charges.", "by_the_cell's_charge": {"+1": {"guest": 1.77, "atom_that_it_replaces": 1.6, "nearest_neighbours": [{"element": "Te", "count": 4, "mean_charge": -1.25, "in_the_perfect_crystal": -1.36}]}, "−1": {"guest": 1.67, "atom_that_it_replaces": 1.6, "nearest_neighbours": [{"element": "Cd", "count": 1, "mean_charge": -0.17, "in_the_perfect_crystal": 0.62}, {"element": "Te", "count": 4, "mean_charge": -1.3, "in_the_perfect_crystal": -1.36}]}}}, "second_code": {"method": "Our DFT code repeated the stable states in r²SCAN+rVV10 as single points on VASP's structures and spins, with its own PAW files and its own energies of the elements. It then searched each for a lower electronic state, with the spin free and the atoms held. The structures, the band edges, any change in a larger supercell and any hydrogen-like estimate are taken from the first calculation, so those aren't checked. For a localised carrier only the closed shell at its structure was repeated, since its energy is taken from that.", "formation_energy_from_the_elements_in_mid_gap": {"VASP_eV": -0.72, "dft_eV": -0.71, "difference_as_percent": 0.1}, "search_by_charge": {"+1": "It found no state more than 0.05 eV lower.", "−1": "It found no state more than 0.05 eV lower."}}}, "HSE06": {"method": {"name": "HSE06 supercell at one k-point, with the atoms relaxed from where r²SCAN+rVV10 left them after a search in PBEsol, and corrected for its size, with r²SCAN+rVV10's changes of energy in a larger supercell of 96 atoms", "program": "Our DFT code, after the semilocal runs in VASP 6.6.1, with our own scripts for the search, the relaxations and the size correction", "known_error": "As it's run here, 19 levels of single donors were 0.10 eV from measured ones on average, or 32% of their mean depth. It gave no value for 1 more, which may be the harder ones. The tests of the method as it's run here weren't blind: the calculation, and our rules for which values count, were refined after results on those cases had been seen, though nothing was fitted to them. With an earlier build of VASP, no larger supercell and the atoms held, a blind test missed our pass mark on 20 donors, whose depths were 0.13 eV from measured ones on average (59% of the mean depth)."}, "values": {"host_band_gap_eV": 2.75, "stable_charges": null, "transition_levels": [{"charges": "+1/-1", "above_valence_band_eV": null, "below_conduction_band_eV": null}]}}, "DD-RSH-CAM": {"method": {"name": "DD-RSH-CAM supercell at one k-point, with the atoms relaxed from where r²SCAN+rVV10 left them after a search in PBEsol, and corrected for its size, with r²SCAN+rVV10's changes of energy in a larger supercell of 96 atoms", "program": "Our DFT code, after the semilocal runs in VASP 6.6.1, with our own scripts for the search, the relaxations and the size correction", "known_error": "As it's run here, 20 levels of single donors were 0.15 eV from measured ones on average, or 50% of their mean depth, and mostly too deep. The tests of the method as it's run here weren't blind: the calculation, and our rules for which values count, were refined after results on those cases had been seen, though nothing was fitted to them. With an earlier build of VASP, no larger supercell and the atoms held, a blind test missed our pass mark on 17 donors, whose depths were 0.19 eV from measured ones on average (79% of the mean depth)."}, "values": {"host_band_gap_eV": 3.36, "stable_charges": null, "transition_levels": [{"charges": "+1/-1", "above_valence_band_eV": null, "below_conduction_band_eV": null}]}}}, "formation_energy_from_the_elements_in_mid_gap": {"about": "The guest comes from its element at 0 K, and any atom that it replaces returns to its own, so no compound limits their chemical potentials. The Fermi level is in the middle of HSE06's gap, and each method has its own lowest charge there. The elements have r²SCAN's structures and magnetic orders in each method, but for weak moments and moves worth under 0.05 eV, and any change that r²SCAN found in a larger supercell is added in each. Unless it's noted otherwise, the r²SCAN and rev-vdW-DF2 values are VASP's, shifted by our DFT code's difference from it on single points in r²SCAN. The HSE06 value comes from the same code and supercells as its levels, with no dispersion forces. The rev-vdW-DF2 value comes from single points in VASP on r²SCAN's structures and spins, at each charge within 0.5 eV of the lowest in r²SCAN. HSE06's and rev-vdW-DF2's formation energies haven't been checked against measurements. HSE06's value rests on elemental La, and a hybrid is poorly suited to a metal with partly filled d bands.", "r²SCAN+rVV10": {"program": "VASP, shifted towards our DFT code", "charge": 1, "energy_eV": -0.71}, "HSE06": {"program": "our DFT code", "charge": 1, "energy_eV": -0.76, "by_charge_with_fermi_level_at_valence_band_top_eV": {"+1": -2.13}}, "rev-vdW-DF2": {"program": "VASP, shifted towards our DFT code", "charge": 1, "energy_eV": -0.34}, "agreement": {"on_the_sign": "they agree", "spread_eV": 0.42, "spread_as_percent_of_the_mean_size": 70}}, "explaining_quantities": {"about": "These are for the first supercell, and the charges that came out stable, except those whose energy is only an estimate. Each functional relaxes from the last one's structure, and stops once it's predicted to gain under 8 meV more (16 in r²SCAN, after its first step), so distances may be a few hundredths of an Å off its own minimum, or still the last one's. One k-point can split bonds that should be equal, by as much as 6% for a soft centre in a narrow gap, and so a splitting of that size doesn't show a real distortion. A guest's move off its site may be false too. Orbitals are Kohn–Sham ones at the supercell's one k-point, which misses the band edges, and count from that functional's own valence-band top with no correction for the cell's charge, so they aren't transition levels. The nearest atoms needn't all be bonded.", "host_band_edges_on_r²SCAN+rVV10's_structure_with_the_mean_potentials_aligned": {"r²SCAN+rVV10": {"valence_band_top_eV": 0.0}, "HSE06": {"valence_band_top_eV": -0.29, "conduction_band_bottom_eV": 2.46}}, "host_static_permittivity_in_r²SCAN_principal_values": [7.9, 7.9, 7.9], "r²SCAN+rVV10": {"moments_and_shares": "within VASP's atomic spheres", "nearest_atoms_of_the_replaced_atom_Å": {"Te": [2.79, 2.78, 2.79, 2.79]}, "by_charge": {"+1": {"nearest_atoms_Å": {"Te": [3.1, 3.1, 3.1, 3.1]}, "guest_off_its_site_Å": 0.03, "largest_move_of_a_host_atom_Å": 0.34, "the_cell's_moment_μB": 0, "highest_filled_orbital": {"eV": -0.33, "percent_on_the_guest": 2}, "lowest_empty_orbital": {"eV": 2.51, "percent_on_the_guest": 96}}, "0": {"is_settled": false, "nearest_atoms_Å": {"Te": [3.2, 3.21, 3.21, 3.22]}, "guest_off_its_site_Å": 0.04, "largest_move_of_a_host_atom_Å": 0.45, "percent_of_the_trapped_carrier_on_the_guest": 99}, "-1": {"is_settled": false, "nearest_atoms_Å": {"Te": [3.12, 3.13, 3.13, 3.24], "Cd": [3.15]}, "guest_off_its_site_Å": 0.25, "largest_move_of_a_host_atom_Å": 1.8, "the_cell's_moment_μB": 0, "highest_filled_orbital": {"eV": 1.43, "percent_on_the_guest": 18}, "lowest_empty_orbital": {"eV": 3.0, "percent_on_the_guest": 41}}}}, "HSE06": {"moments_and_shares": "Hirshfeld's and Voronoi's, in our DFT code", "nearest_atoms_of_the_replaced_atom_Å": {"Te": [2.79, 2.78, 2.79, 2.79]}, "by_charge": {"+1": {"is_settled": false, "nearest_atoms_Å": {"Te": [3.08, 3.08, 3.08, 3.08]}, "guest_off_its_site_Å": 0.03, "largest_move_of_a_host_atom_Å": 0.31, "the_cell's_moment_μB": 0, "highest_filled_orbital": {"eV": -0.35, "percent_on_the_guest": 1}, "lowest_empty_orbital": {"eV": 3.11, "percent_on_the_guest": 48}}, "-1": {"is_settled": false, "nearest_atoms_Å": {"Te": [3.09, 3.1, 3.1, 3.21], "Cd": [3.15]}, "guest_off_its_site_Å": 0.26, "largest_move_of_a_host_atom_Å": 1.77, "the_cell's_moment_μB": 0, "highest_filled_orbital": {"eV": 1.59, "percent_on_the_guest": 12}, "lowest_empty_orbital": {"eV": 3.46, "percent_on_the_guest": 27}}}}, "DD-RSH-CAM": {"moments_and_shares": "Hirshfeld's and Voronoi's, in our DFT code", "nearest_atoms_of_the_replaced_atom_Å": {"Te": [2.78, 2.78, 2.78, 2.78]}, "by_charge": {"+1": {"is_settled": false, "nearest_atoms_Å": {"Te": [3.07, 3.08, 3.08, 3.08]}, "guest_off_its_site_Å": 0.03, "largest_move_of_a_host_atom_Å": 0.31, "the_cell's_moment_μB": 0, "highest_filled_orbital": {"eV": -0.37, "percent_on_the_guest": 1}, "lowest_empty_orbital": {"eV": 3.64, "percent_on_the_guest": 49}}, "-1": {"is_settled": false, "nearest_atoms_Å": {"Te": [3.09, 3.1, 3.11, 3.22], "Cd": [3.19]}, "guest_off_its_site_Å": 0.27, "largest_move_of_a_host_atom_Å": 1.72, "the_cell's_moment_μB": 0, "highest_filled_orbital": {"eV": 1.75, "percent_on_the_guest": 12}, "lowest_empty_orbital": {"eV": 4.0, "percent_on_the_guest": 42}}}}}, "structure": {"host": {"relaxed_in": "r²SCAN+rVV10", "relaxed_by": "our DFT code", "cell": {"a": 6.458}, "sites": [["Mg", "3c", 0, 0.5, 0.5], ["Cd", "1a", 0, 0, 0], ["Te", "4e", 0.2529, 0.2529, 0.2529]], "starting_structure": "an ordered model of a disordered alloy, made by putting other elements into a structure from the Materials Project or the Crystallography Open Database and relaxing it with the learned potential PET-OMat"}, "defect_in_r²SCAN+rVV10": {"supercell_vectors_Å": [[6.458, -6.458, 6.458], [6.458, -6.458, -6.458], [6.458, 12.917, 0.0]], "the_16_nearest_atoms_from_the_guest_by_charge_Å": {"+1": [["Te", 1.84, 1.76, 1.76], ["Te", 1.79, -1.78, -1.8], ["Te", -1.8, 1.75, -1.82], ["Te", -1.81, -1.81, 1.75], ["Mg", -3.31, 3.26, -0.02], ["Cd", -0.01, 3.29, 3.3], ["Mg", -3.32, -0.03, 3.29], ["Mg", 3.31, -3.31, -0.01], ["Mg", 3.34, 3.29, -0.05], ["Mg", 3.34, -0.03, 3.3], ["Mg", -3.31, -0.06, -3.33], ["Mg", 3.32, 0.0, -3.33], ["Cd", 0.07, 3.3, -3.35], ["Cd", 0.03, -3.35, 3.3], ["Mg", -3.31, -3.34, -0.05], ["Cd", -0.04, -3.35, -3.34]], "0, not settled": [["Te", 1.91, 1.82, 1.82], ["Te", 1.85, -1.84, -1.87], ["Te", -1.89, -1.87, 1.8], ["Te", -1.88, 1.8, -1.89], ["Mg", -3.31, 3.24, -0.04], ["Cd", 0.0, 3.27, 3.29], ["Mg", 3.3, -3.29, -0.04], ["Mg", -3.31, -0.04, 3.29], ["Mg", 3.32, 3.29, -0.02], ["Mg", 3.32, -0.02, 3.29], ["Cd", 0.0, -3.34, 3.28], ["Cd", 0.02, 3.28, -3.36], ["Mg", 3.31, -0.03, -3.34], ["Mg", -3.32, -3.34, -0.03], ["Mg", -3.32, -0.03, -3.35], ["Cd", -0.02, -3.34, -3.35]], "-1, not settled": [["Te", 1.7, 1.64, 2.04], ["Te", -2.09, 1.6, -1.69], ["Te", 1.69, -2.02, -1.7], ["Cd", 0.91, 2.08, -2.17], ["Te", -2.0, -1.85, 1.76], ["Mg", 2.88, 3.03, -0.1], ["Mg", 3.01, -0.03, -3.18], ["Mg", 3.21, -3.39, 0.2], ["Mg", 3.25, -0.29, 3.34], ["Mg", -3.49, 3.13, 0.09], ["Cd", -0.23, 3.19, 3.43], ["Cd", -0.23, -3.4, -3.23], ["Cd", -0.19, -3.42, 3.31], ["Mg", -3.53, -0.15, -3.21], ["Mg", -3.5, -0.11, 3.33], ["Mg", -3.52, -3.4, 0.04]]}}}, "notes": {"on all the methods": ["Charges from +1 to −3 were calculated, in a supercell of 48 atoms whose images lie 11.2 Å apart. There, at one mean-value k-point, away from Γ, VASP relaxed 59 defect structures with PBEsol, and then, with r²SCAN+rVV10, the best at each charge that the defect held. A relaxation stops, often at its first step in the second functional, once it is predicted to gain under 4 meV more in the first or 8 meV in the second (16 after its first step), and that gain is counted. One that runs out of steps may have up to 50 meV left. The size correction (after Kumagai and Oba) uses a static permittivity of 7.9. Of the structures in PBEsol, 28 began from random distortions, at charges of +1, 0 and −1, and one of these came to no usable end. Where PBEsol left other forms near the best there, the lowest few were relaxed in r²SCAN+rVV10 too. Last, ten in PBEsol began from the best structure of a nearby charge. That stage found no clearly lower state that is counted.", "Only the nearest neighbours are listed, so longer bonds may be left out.", "Every value leaves out spin–orbit coupling, which in r²SCAN+rVV10 narrows the host's gap by 0.26 eV (11%).", "The host was relaxed with its symmetry kept. On a coarser k-mesh that both codes took, VASP's gap with the supercell's PAW files differs from our DFT code's in HSE06 by −0.081 eV (−3.0%), and in DD-RSH-CAM by −0.085 eV (−2.5%). The conduction-band bottom is set by our DFT code's gap, so depths below it from VASP's cells would change by as much against VASP's own.", "DD-RSH-CAM's share of exact exchange comes from the electronic permittivity in r²SCAN, and wasn't made self-consistent. Fitted to the screening in the random-phase approximation on r²SCAN's bands, its inverse range is 1.11 Å⁻¹.", "The search can still miss a lower structure. In 91 settled defects of a random sample, twelve further random starting structures at each charge that they held lowered the least energy at some Fermi level by over 0.1 eV in 11, in r²SCAN's first supercell. The median of those falls was 0.4 eV (17% of the gap), and the largest 1.9 eV. Counting unstable charges too, 27 of 424 states fell by over 0.1 eV. This record's values include no such further random structures.", "To scale any error here, 0.1 eV is 3.6% of this crystal's gap in HSE06. The tests and other runs of ours that the methods' notes cite mostly used earlier builds of the programs."], "on r²SCAN+rVV10": ["Aligned by the mean electrostatic potential, HSE06's valence-band top lies 0.29 eV below r²SCAN+rVV10's, and its conduction-band bottom 0.06 eV above r²SCAN+rVV10's, whose gap is 2.40 eV with the supercell's settings. Unless it is said below, a deep level stays put while those edges move, so its depth changes by that edge's shift.", "With r²SCAN+rVV10, VASP also relaxed the states that are stable or nearly so in a larger supercell, of 96 atoms whose images lie 15.8 Å apart, and corrected them likewise. That changed their energies by −0.02 eV at +1, 0.00 eV at 0 with the electron trapped and 0.00 eV at −1. The results include those changes, while the structures and the relaxation that follows a capture are the first cell's. Any other charge takes the change of the nearest one that was repeated without a trapped carrier. Counting from the valence-band top, the first cell alone gave (+1/0) at 2.23 eV; (0/−1) unsettled at 2.73 eV. Not all of that is settled.", "The charges' crossing (+1/−1) lies 2.49 eV above the valence-band top.", "At a charge of +1, it has 4 Te at 3.10 Å, where Mg had 4 Te at 2.79 Å. At a charge of −1, it has 4 Te at 3.12 to 3.24 Å and 1 Cd at 3.15 Å, where Mg had 4 Te at 2.79 Å, and lies 0.3 Å off the site, and one Cd atom has moved 1.8 Å towards the defect's site. At a charge of 0 the defect has the localised electron. 99% of its orbital is on one La. The La's 4 bonds to Te, of 3.10 Å, lengthen by 0.11 Å.", "At a charge of −3 it or the atoms near it can rearrange, but the best such structure that was found misses being stable by 0.72 eV where it comes nearest: it has 4 Te at 3.14 to 3.25 Å and 2 Cd at 3.16 Å, where Mg had 4 Te at 2.79 Å, and lies 0.3 Å off the site, and 2 Cd atoms have moved 1.8 Å towards the defect's site.", "These energies put the crystal 1 meV per atom above its competing phases of other formulas, which is within the functional's error, so it is taken as level with them, which narrows the chemical potentials' range or fixes them.", "The following capture's numbers are only for information, and aren't settled, since the energy of one of its two charges isn't. At a charge of 0 the defect can capture a hole from the valence-band top, which frees 2.25 eV. The atoms then move, by 3.0 amu^½ Å in mass-weighted distance, and give 0.37 eV to phonons, so the emission peaks at 1.88 eV. Of that relaxation, 0.11 eV is the correction for the cell's size, mostly for the ions' polarisation beyond it. The motion and its forces are only those within the cell. By the forces that set off that motion, the phonons' mean energy is 19 meV, and so the Huang–Rhys factor is 20. That makes the band 0.20 eV wide at half its height in the cold, and 0.33 eV at 300 K. The two states' parabolas cross 2.4 eV up, which is the classical barrier to capture without light. Any error in HSE06's gap passes into these energies.", "At a charge of −1 and −3 at least one starting structure didn't settle, or moved atoms too far out for this cell, and is left out. Where La has a partly filled d or f shell, its levels are less sure, since r²SCAN misplaces such a shell.", "At a charge of 0 the electron settles on La, whose empty 4f levels r²SCAN puts too low, so that charge's energy and levels aren't settled. Whether a charge more negative than 0 is stable isn't known, since that turns on an energy that this method can't give.", "These numbers aren't settled, and are only for information. With the Fermi level at the valence-band top, the formation energy came out at 2.28 eV at a charge of 0, 5.01 eV at −1, 8.29 eV at −2 and 11.24 eV at −3. A localised carrier's energy is from an orbital of the distorted cell without it, and moves with its band edge from r²SCAN to HSE06. Counted from the valence-band top, the runs put the level (+1/0) at 2.25 eV and the level (0/−1) at 2.74 eV.", "HSE06 often makes so wide a gap too narrow, by a few tenths of an eV or, in the widest, by over 2 eV, so levels may lie further from one edge or both than is given, and one just inside the true gap may be missed. The edges' error also passes into the formation energies of charged states, and of those with a shallow or localised carrier.", "The chemical potentials rest on energies at 0 K in r²SCAN+rVV10, by our DFT code, of the elements, the host and any competing phases, each relaxed within its symmetry and searched for lower magnetic states in small cells. Those phases were picked from lists of known and predicted crystals by earlier calculations and learned potentials' estimates, so one may have been missed. Unmeasured cells that seem to be only the host with a little of the guest weren't counted.", "The potentials depend on a compound of which our lists have no measured structure. If it isn't really so stable, the defect would usually cost less."], "on HSE06": ["Our DFT code then relaxed the perfect cell and six of the defect's structures in HSE06, on the same lattice but without dispersion forces. The perfect cell's atoms hardly moved. The valence-band top and the gap of 2.75 eV are HSE06's by our DFT code for the crystal's own cell, whose atoms were relaxed likewise, but on a k-mesh and with its symmetry kept. That hardly changed the gap.", "The study in r²SCAN has these doubts. At a charge of 0 the electron settles on La, whose empty 4f levels r²SCAN puts too low, so that charge's energy and levels aren't settled. Whether a charge more negative than 0 is stable isn't known, since that turns on an energy that this method can't give. The hybrid started only from its structures, so a level beside a charge of 0 isn't settled here either.", "At each structure's end our DFT code searched for a lower electronic state, with the net spin free. The atoms were held in that search, so it can miss a state that is lower only once they have moved. For the states that count it found none more than 0.03 eV lower.", "With r²SCAN+rVV10, VASP also relaxed the states that are stable or nearly so in a larger supercell, of 96 atoms whose images lie 15.8 Å apart, and corrected them likewise. That changed their energies by −0.02 eV at +1, 0.00 eV at 0 and 0.00 eV at −1. HSE06 wasn't run in that cell, and its energies at those charges are given the same changes. Any other charge takes the change of the nearest one that was repeated without a trapped carrier. Where its own electron is spread and not trapped, that state takes the change of the one without it.", "As the Fermi level rises through the gap, the defect's charge seems to go from +1 to −1. (+1/−1) isn't settled: at a charge of 0, the study in r²SCAN, with self-interaction taken out, traps its electron, and the hybrid binds it less than that study does, and by under 0.6 eV if at all, starting from a structure from that study. Whatever that state's energy, the charges +1 and −1 cross 2.55 eV above the valence-band top and 0.21 eV below the conduction-band bottom, so the donor level is at least that deep. The charge of −1 may not be stable at all, since the state at a charge of 0 may lie lower.", "Counting from the valence-band top, the study from r²SCAN+rVV10's energies, in the same gap, has (+1/0) at 2.25 eV; (0/−1) unsettled at 2.74 eV. That study's energy at a charge of 0 isn't plain r²SCAN's, whose self-interaction tends to spread a carrier. The trapped electron's energy is taken from its orbital, as calculated in the same structure without that carrier. Not all of that study's levels are settled.", "At a charge of +1, it has 4 Te at 3.08 Å, where Mg had 4 Te at 2.79 Å. At a charge of −1, it has 4 Te at 3.09 to 3.21 Å and 1 Cd at 3.15 Å, where Mg had 4 Te at 2.79 Å, and lies 0.3 Å off the site, and one Cd atom has moved 1.8 Å towards the defect's site.", "The defect's own relaxation in HSE06 gained 0.01 eV at +1, 0.02 eV at −1, 0.02 eV at −2 and 0.02 eV at −3. With self-interaction taken out, the study in r²SCAN traps an electron 0.50 eV from the conduction-band bottom, at a charge of 0. Methods can differ by half an eV or more on such a carrier, even on one structure.", "At a charge of −1 and −3 at least one starting structure didn't settle, or moved atoms too far out for this cell, and is left out. Where La has a partly filled d or f shell, its levels are less sure, since its starting structures and spins come from semilocal functionals, and a hybrid too can misplace such a shell.", "These further numbers aren't settled. A state at a charge of 0 isn't counted, since a carrier is bound less than in r²SCAN with its self-interaction taken out. If it is counted, then by HSE06's own states, at +1, 0, −1, −2 and −3, the metastable (+1/0) lies 0.00 eV below the conduction-band bottom.", "HSE06 often makes so wide a gap too narrow, by a few tenths of an eV or, in the widest, by over 2 eV, so levels may lie further from one edge or both than is given, and one just inside the true gap may be missed.", "This La has its usual valence at a charge of +1, so at −1 the last electrons may be trapped on the host's atoms beside it."], "on DD-RSH-CAM": ["Our DFT code then relaxed the perfect cell and six of the defect's structures in DD-RSH-CAM, on the same lattice but without dispersion forces. The perfect cell's atoms moved by up to 0.01 Å, which gained 0.00 eV, and the defect's structures were given the same moves beforehand. The valence-band top and the gap of 3.36 eV are DD-RSH-CAM's by our DFT code for the crystal's own cell, whose atoms were relaxed likewise, but on a k-mesh and with its symmetry kept. That narrowed the gap by 0.01 eV. DD-RSH-CAM's share of exact exchange falls from 100% at short range to 18% at long range, which is the inverse of the crystal's electronic permittivity, and is half way between at 0.4 Å.", "The study in r²SCAN has these doubts. At a charge of 0 the electron settles on La, whose empty 4f levels r²SCAN puts too low, so that charge's energy and levels aren't settled. Whether a charge more negative than 0 is stable isn't known, since that turns on an energy that this method can't give. The hybrid started only from its structures, so a level beside a charge of 0 isn't settled here either.", "At each structure's end our DFT code searched for a lower electronic state, with the net spin free. The atoms were held in that search, so it can miss a state that is lower only once they have moved. For the states that count it found none more than 0.03 eV lower.", "With r²SCAN+rVV10, VASP also relaxed the states that are stable or nearly so in a larger supercell, of 96 atoms whose images lie 15.8 Å apart, and corrected them likewise. That changed their energies by −0.02 eV at +1, 0.00 eV at 0 and 0.00 eV at −1. DD-RSH-CAM wasn't run in that cell, and its energies at those charges are given the same changes. Any other charge takes the change of the nearest one that was repeated without a trapped carrier. Where its own electron is spread and not trapped, that state takes the change of the one without it.", "As the Fermi level rises through the gap, the defect's charge seems to go from +1 to −1. (+1/−1) isn't settled, and came out 2.92 eV above the valence-band top and 0.43 eV below the conduction-band bottom. It takes more than one electron at once (negative U), and there the charge 0 lies 0.16 eV higher.", "Counting from the valence-band top, the study from r²SCAN+rVV10's energies, in HSE06's gap of 2.8 eV, has (+1/0) at 2.25 eV; (0/−1) unsettled at 2.74 eV. That puts (+1/0) 0.50 eV below HSE06's conduction-band bottom. That study's energy at a charge of 0 isn't plain r²SCAN's, whose self-interaction tends to spread a carrier. The trapped electron's energy is taken from its orbital, as calculated in the same structure without that carrier. Not all of that study's levels are settled.", "At a charge of +1, it has 4 Te at 3.08 Å, where Mg had 4 Te at 2.78 Å. At a charge of −1, it has 4 Te at 3.09 to 3.22 Å and 1 Cd at 3.19 Å, where Mg had 4 Te at 2.78 Å, and lies 0.3 Å off the site, and one Cd atom has moved 1.7 Å towards the defect's site.", "At a charge of −3 it can rearrange, but the best such structure that was found misses being stable by 0.45 eV where it comes nearest: it has 4 Te at 3.13 to 3.24 Å and 2 Cd at 3.21 Å, where Mg had 4 Te at 2.78 Å, and lies 0.3 Å off the site, and 2 Cd atoms have moved 1.7 Å towards the defect's site.", "The defect's own relaxation in DD-RSH-CAM gained 0.01 eV at +1, 0.11 eV at 0, 0.02 eV at −1, 0.03 eV at −2 and 0.03 eV at −3. With self-interaction taken out, the study in r²SCAN traps an electron 0.50 eV from the conduction-band bottom, at a charge of 0. Methods can differ by half an eV or more on such a carrier, even on one structure.", "The following capture's numbers are only for information, and aren't settled, since one of its two states isn't counted as stable. At a charge of −1 the defect can capture a hole from the valence-band top, which frees 2.77 eV. The atoms then rearrange, by 20.8 amu^½ Å in mass-weighted distance, and give 0.65 eV to phonons, so the emission peaks at 2.12 eV. Of that relaxation, 0.07 eV is the correction for the cell's size, mostly for the ions' polarisation beyond it. The motion and its forces are only those within the cell. An atom moves by 1.5 Å or more, even to the nearest copy of the final structure. By the forces that set off that motion, the phonons' mean energy is 18 meV, and so the Huang–Rhys factor is 37. That makes the band 0.25 eV wide at half its height in the cold, and 0.44 eV at 300 K. The two states' parabolas cross 1.7 eV up, which is the classical barrier to capture without light. Any error in DD-RSH-CAM's gap passes into these energies. This capture is at the level (0/−1), 2.77 eV above the valence-band top and 0.59 eV below the conduction-band bottom. That isn't among the levels above, since the state at a charge of 0 misses being stable by 0.16 eV where it comes nearest. In that state, with one unpaired electron and 59% of the atoms' spin on one La, it has 4 Te at 3.08 to 3.12 Å, where Mg had 4 Te at 2.78 Å.", "At a charge of −1 and −3 at least one starting structure didn't settle, or moved atoms too far out for this cell, and is left out. Where La has a partly filled d or f shell, its levels are less sure, since its starting structures and spins come from semilocal functionals, and a hybrid too can misplace such a shell.", "This La has its usual valence at a charge of +1, so at −1 the last electrons may be trapped on the host's atoms beside it."]}, "run_times": ["HSE06 single point, with a search for lower states, in our DFT code (48 atoms): 160 s on 8 vCPUs (AMD EPYC).", "HSE06 relaxation, with a search for lower states, in our DFT code, 7 runs (48 atoms): 78 to 1,650 s each on 8 vCPUs (AMD EPYC, Intel Xeon).", "HSE06 band edges of the host in our DFT code (8 atoms): 6 s on 16 vCPUs (AMD EPYC).", "HSE06 relaxation of the host's own cell in our DFT code (8 atoms): 12 s on 8 vCPUs (Intel Xeon).", "HSE06 band edges of the host in our DFT code (8 atoms): 13 s on 8 vCPUs (Intel Xeon).", "DD-RSH-CAM single point, with a search for lower states, in our DFT code, 2 runs (48 atoms): 216 to 395 s each on 8 vCPUs (AMD EPYC, Intel Xeon).", "DD-RSH-CAM relaxation, with a search for lower states, in our DFT code, 8 runs (48 atoms): 153 to 2,149 s each on 8 vCPUs (AMD EPYC, Intel Xeon).", "DD-RSH-CAM band edges of the host in our DFT code (8 atoms): 9 s on 16 vCPUs (AMD EPYC).", "DD-RSH-CAM relaxation of the host's own cell in our DFT code (8 atoms): 51 s on 8 vCPUs (Intel Xeon).", "DD-RSH-CAM band edges of the host in our DFT code (8 atoms): 52 s on 8 vCPUs (Intel Xeon).", "HSE06 single point of a reference in our DFT code, 2 runs (2 to 4 atoms): 17 to 62 s each on 8 vCPUs (AMD EPYC).", "r²SCAN+rVV10 single point, with a search for lower states, in our DFT code, 4 runs (48 atoms): 55 to 122 s each on 8 vCPUs (AMD EPYC, Intel Xeon).", "r²SCAN+rVV10 single point of a reference in our DFT code, 2 runs (2 to 4 atoms): 4 to 5 s each on 8 vCPUs (AMD EPYC)."]}